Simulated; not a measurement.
{"formula": "Cs4V2O3S4", "space_group": "Pnma", "property": "refractive index and optical absorption", "method": {"name": "r²SCAN+rVV10 by independent particles, moved to HSE06's gap, without excitons, local fields, phonons or spin–orbit coupling", "program": "dft", "known_error": "In our tests on 54 crystals with direct gaps over 1.2 eV, it missed the refractive index measured below the gap by 3% on average, while Abbe numbers were about a quarter too high, and absorption near the edge was often only half the measured."}, "notes": ["The onsets share the error of HSE06's gap. In our tests on 25 oxides of early transition metals to which it gave 2 to 4 eV, HSE06 missed the measured gap, mostly an edge of absorption, by 0.4 eV on average, and was usually too wide.", "Coordinates of k are in the reciprocal axes of the conventional cell.", "The remaining notes are on the crystal's structure and ground state.", "In our tests on thirteen oxides of pentavalent V, the gap in r²SCAN was from 13% narrower than the measured one to 30% wider, and more often wider."], "structure": {"cell": {"a": 13.287, "b": 8.718, "c": 12.234}, "sites": [["Cs", "4c", 0.0615, 0.25, 0.1416], ["Cs", "4c", 0.1616, 0.25, 0.4362], ["Cs", "4c", 0.336, 0.25, 0.0025], ["Cs", "4c", 0.4108, 0.25, 0.6458], ["V", "8d", 0.1648, 0.053, 0.7505], ["O", "4c", 0.2021, 0.25, 0.7357], ["O", "8d", 0.2421, 0.0524, 0.206], ["S", "8d", 0.0315, 0.0152, 0.6541], ["S", "8d", 0.1352, 0.0055, 0.9202]], "relaxed_in": "r²SCAN+rVV10", "starting_structure": "a measured one from the Crystallography Open Database"}, "values": {"refractive_index_at_long_wavelengths": 2.06, "electronic_permittivity": 4.23, "refractive_index_at_589_nm": 2.19, "refractive_index_at_589_nm_by_polarisation": {"along a": 2.18, "along b": 2.01, "along c": 2.37}, "birefringence_at_long_wavelengths": 0.256, "birefringence_at_589_nm": 0.361, "abbe_number": 8.3, "onset_of_direct_absorption_at_1_per_μm_eV": 2.93, "onset_above_band_gap_eV": 0.13, "onset_of_direct_absorption_at_10_per_μm_eV": 3.16, "direct_absorption_at_589_nm_per_μm": 0, "efficiency_of_an_ideal_solar_cell_0.5_μm_thick_by_direct_absorption_percent": 5.3}, "ground_state": {"method": "r²SCAN+rVV10", "program": "dft", "energy_above_hull_meV_per_atom": 0, "magnetic_order": "none"}, "notes_on_the_results": {"notes": ["Every transition is moved up by 0.77 eV, which makes the least direct gap 2.85 eV, as in HSE06. The band gap in HSE06 is 2.80 eV, and without phonons nothing is absorbed between the two.", "The transition across r²SCAN+rVV10's least direct gap, at a point near k = (0, 0.3, 0), is weak: its Kane energy 2|p|²/m is 0.01 eV, as a mean over polarisations (0.03 along a, 0.00 along b and 0.00 along c). The first transition at that point whose mean Kane energy is 1 eV or more lies 0.66 eV higher.", "The polarisations' onsets lie close together: their spread, from where one reaches 1 per μm to where all do, is 0.05 eV.", "Up to 10 eV, the mean ε₂, smoothed by 0.1 eV, has 6 peaks, of which the lowest in energy and the most prominent are 4.7 at 3.5 eV, 3.6 at 4.7 eV, 4.8 at 6.4 eV and 3.9 at 7.7 eV.", "Sunlight (AM1.5G) offers 3.1 mA/cm² above the band gap of 2.80 eV, of which a film 500 nm thick on a mirror, with no reflection at its front, absorbs 2.3 by direct transitions. With only the radiative loss of a perfect absorber with that gap, a film's efficiency would be 5.3%."]}, "run_times": {"this_property": ["HSE06 single point with band energies (52 atoms, 4 k-points, bands at 7 k-points): 67 s on 32 vCPUs (AMD EPYC).", "r²SCAN+rVV10 single point with independent-particle optics (52 atoms, 16 k-points, 499 bands, k·p interpolation between the k-points): 2.6 min on 16 vCPUs (AMD EPYC).", "r²SCAN+rVV10 single point with independent-particle optics (52 atoms, 16 k-points, 1 k-point for the optics, 133 empty bands): 82 s on 16 vCPUs (AMD EPYC).", "Together these used 99 vCPU-minutes."]}}